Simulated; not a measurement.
{"formula": "In2O3", "space_group": "Ia-3", "property": "point defect", "of": {"defect": "Ti on In's site", "site": ["In", "24d", 0.2839, 0, 0.25]}, "method": {"name": "HSE06 supercell at one k-point, with the atoms relaxed from where r²SCAN left them after a search in PBEsol, and corrected for its size", "program": "VASP 6.6.1, with our DFT code for the band gap and the permittivities, and pydefect 0.10.1 for the correction", "known_error": "Twenty donors' levels were 0.13 eV from measured ones on average, but the eight deeper than 0.1 eV were 0.3 off and the worst 1.2; those tests had no relaxation in the hybrid. This method failed a later check on 3d metals on a host atom's site, though it would have passed without the cases in Ge. It missed 10 of 29 measured levels, and we allowed at most a fifth. With each missed one put at a band edge, it was off by 22% of the gap on average, and a guess of mid-gap by 22%. That leaves out 16 more, which it hadn't settled or hadn't been run for. Of the 14 in hosts other than Ge it missed 1, and was off by 9%, against that guess's 22%."}, "notes": ["A DX centre isn't ruled out, since the search has missed that deep state of charge −1 in other such donors. Only the nearest neighbours are listed, so longer bonds may be left out. An element's sites are numbered in the order in which the structure lists them.", "The remaining notes are on the crystal's structure and ground state.", "The gap of an oxide of Zn, Cd, In or tetravalent Sn in r²SCAN is often half the real one."], "caution": "Some of these results are doubtful; see the notes after them.", "structure": {"cell": {"a": 10.158}, "sites": [["In", "8a", 0, 0, 0], ["In", "24d", 0.2839, 0, 0.25], ["O", "48e", 0.0954, 0.1402, 0.6321]], "relaxed_in": "r²SCAN", "starting_structure": "a measured one from the Crystallography Open Database"}, "values": {"stable_charges": null, "transition_levels": null}, "ground_state": {"method": "r²SCAN", "program": "our DFT code", "energy_above_hull_meV_per_atom": 0, "magnetic_order": "none"}, "notes_on_the_results": {"notes": ["Charges from +1 to −1 were calculated, in a supercell of 80 atoms whose images lie 10.2 Å apart. There, at one mean-value k-point, away from Γ, VASP relaxed 18 defect structures with PBEsol, and then, with r²SCAN, the best at each charge that the defect held. A relaxation stops, often at its first step in the second functional, once it is predicted to gain under 4 meV more in the first or 8 meV in the second, and that gain is counted. One that runs out of steps may have up to 50 meV left. The size correction (after Kumagai and Oba) uses a static permittivity of 10.5. Each of two sites of In had its own search through the charges. The numbers here are for the site In2, on which the defect costs least in PBEsol at a charge of +1.", "The defect's levels aren't settled, since at a charge of −1 a run didn't finish or didn't settle. The study goes on without counting those runs of the defect, so none of the numbers below is settled. That leaves no calculated state at a charge of −1, though one there may be stable. It may lie far lower, so any formation energy below may be far too high, and any charge beyond those that were calculated is a guess.", "VASP then relaxed the perfect cell and two of the defect's structures in HSE06, on the same lattice. The perfect cell's atoms hardly moved. The valence-band top is the perfect cell's highest level, moved by r²SCAN's step from its k-point to the true top, and the gap of 2.6 eV is HSE06's by our DFT code.", "As the Fermi level rises through the gap, the defect's charge goes from +1 to 0. (+1/0) is shallow: no deeper state of its electron was found, and a hydrogen-like model with a calculated band mass of 0.21 free-electron masses binds it by roughly 0.026 eV.", "Counting from the valence-band top, the study from r²SCAN's energies, in the same gap, has (+1/0) shallow, about 0.026 eV from the conduction-band bottom by a hydrogen-like model.", "At a charge of +1, it has 6 O at 1.94 to 2.13 Å, where In had 6 O at 2.14 to 2.22 Å.", "In HSE06 some of the charge is in a band at a charge of 0, so that state is left out.", "The defect's own relaxation in HSE06 gained 0.01 eV at +1.", "At a charge of −1 at least one starting structure didn't settle, or rearranged the whole cell, and is left out. Where Ti has a partly filled d or f shell, its levels are less sure, since its starting structures and spins are r²SCAN's, and a hybrid too can misplace such a shell.", "The levels on the other site are only for information, and are from r²SCAN's energies, counted from HSE06's valence-band top. On In1 it costs 0.15 eV more in mid-gap, and has (+1/0) shallow, about 0.026 eV from the conduction-band bottom by a hydrogen-like model.", "These further numbers aren't settled. A state at a charge of 0 isn't counted, since some of the charge is in a band. If it is counted, then by HSE06's own states, at +1 and 0, (+1/0) lies 0.65 eV inside the conduction band. The energy of so spread an electron depends on the cell. At its one k-point, the perfect crystal's lowest empty level lies 0.94 eV above the conduction-band bottom, and the electron gains up to 0.12 eV by exchange with itself."]}, "run_times": {"this_property": ["Our DFT code, r²SCAN single point (40 atoms, 3×3×3 k-mesh): 7 s on 4 vCPUs (AMD EPYC).", "Our DFT code, HSE06 single point with band energies (40 atoms, 3×3×3 k-mesh, bands at 4 k-points): 1.7 min on 32 vCPUs (AMD EPYC).", "Our DFT code, r²SCAN single point with band energies (40 atoms, 32 k-points, bands at 4 k-points): 18 s on 4 vCPUs (AMD EPYC).", "Our DFT code, r²SCAN DFPT Γ-point phonons, permittivity and Born charges with their ground state (40 atoms, 3×3×3 k-mesh, 3×3×3 k-mesh for the density and further k-points of its own for the field's response): 2.6 min on 16 vCPUs (AMD EPYC).", "pydefect, finite-size charge corrections, 18 runs: 2 to 3 s each on 4 vCPUs (Intel Xeon), summing to 42 s.", "Its runs, timed or not, include those on the perfect crystal, and the semilocal search for the defect's structures."]}}